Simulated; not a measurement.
{"formula": "EuTiO3Br", "space_group": "C2/m", "property": "magnetic ordering temperature, exchange couplings and magnons", "method": {"name": "r²SCAN+U (U = 5.4 eV on Eu) linear response, with a classical Monte Carlo", "program": "The DFT code and UppASD 6.0.2", "known_error": "Our tests had too few crystals with such spins to give its error."}, "notes": ["These values belong to the calculated collinear order, which may well not be the real one, and another order would have others.", "The spins are turned slightly, with all the electrons free to relax, and the energy is mapped on E = −Σ J e·e over pairs of unit vectors, so a positive J favours parallel spins.", "The response is on a k-mesh of 108 points, with 132 empty bands and a smearing of 0.05 eV.", "The Curie–Weiss temperature is much rougher than an ordering temperature, and can have the wrong sign where couplings compete.", "With the same couplings, quantum spins S would have mean-field and Curie–Weiss temperatures (S + 1)/S times as large as these classical ones.", "The model leaves out the spins' dipolar energy, which matters where they order at a few kelvin.", "With a U the couplings and magnons may still be too strong. Classical spins order too low, which can hide that in the temperature.", "The remaining notes are on the crystal's structure and ground state.", "r²SCAN puts Eu's filled 4f levels too high, which narrows the gap of a compound of divalent Eu or closes it, and its volume can be 5% too small. It also binds trivalent Eu too weakly, by about 0.6 eV for each Eu atom beyond its usual error, in our test against measurement.", "Beside the open 4f shell of trivalent Ce, Eu or Yb, the gap in r²SCAN usually opens at the 4f levels, and was 4 to 8 times too narrow in our tests on five oxides.", "r²SCAN can choose the wrong magnetic order, or give one to a crystal that really has none."], "caution": "Some of these results are doubtful; see the notes after them.", "structure": {"cell": {"a": 9.864, "b": 3.926, "c": 10.509, "beta": 106.14}, "sites": [["Eu", "4i", 0.2238, 0, 0.2183], ["Ti", "4i", 0.3794, 0, 0.5623], ["O", "4i", 0.1693, 0, 0.442], ["O", "4i", 0.3478, 0, 0.7292], ["O", "4i", 0.4254, 0, 0.3841], ["Br", "4i", 0.1078, 0, 0.8991]], "relaxed_in": "r²SCAN", "starting_structure": "a calculated one, made by putting other elements into a structure from the Materials Project or the Crystallography Open Database and relaxing it with the learned potential PET-OMat"}, "values": {"curie_temperature_K": null}, "ground_state": {"method": "r²SCAN", "program": "dft", "energy_above_hull_meV_per_atom": 1, "magnetic_order": "ferromagnetic", "kind_of_order_is_decided_in_this_method": false}, "notes_on_the_results": {"notes": ["None of the figures below is given as a value, since its Eu has the moment of the trivalent ion, whose real orbital moment cancels its spin, so that the real crystal may lack the model's spins on Eu.", "In this calculation it is an insulator. Its spins are Eu 6.00 μB, with what they induce around them.", "The chief couplings in meV, each with the first atom's number of such neighbours: Eu–Eu −0.42 (2 at 3.93 Å), +0.04 (4 at 5.31 Å), +0.02 (2 at 6.12 Å), −0.06 (1 at 8.04 Å).", "All of one atom's couplings add up to: Eu −0.75 meV. The model fades them out between 7 and 14 Å, and each sum is of the faded ones, though the chief couplings are given whole.", "Cooled in UppASD, the model ends in a spiral or canted state, 0.82 meV per spin below this order. In that state the Eu–Eu pairs at 3.93 Å that are parallel in this order have a mean cosine of −1.00, and the Eu–Eu pairs at 5.31 Å that are parallel in this order have a mean cosine of 0.00.", "In a classical Monte Carlo (UppASD) the cooled state orders at 0.98 K, against 3.5 K in mean field. That state isn't the collinear order that was calculated. Couplings from small turns may not hold so far from the calculated order, so they suggest only that turning some spins would lower it. In one direction its order has next to no stiffness, since its layers or chains are hardly coupled or since couplings cancel, and a lone layer or chain of such spins never quite orders. So the Monte Carlo's figure is only an estimate: the temperature at which the order spreads across the finite sample that was simulated, or across one of its layers. Whether and where the real crystal orders would depend on its anisotropy and on quantum fluctuations, which are left out. The Curie–Weiss temperature is −2.9 K for these classical spins.", "In our tests this response put near neighbours' couplings up to about 4 meV too far in favour of the order that it started from. With couplings as weak as these, that can decide whether the order is stable, and raise its temperature and its magnons' energies and speeds.", "The remaining notes are on the crystal's structure and ground state.", "Its Eu has a moment of about 6 μB, which marks it as trivalent, or nearly so. The real trivalent ion has no moment in its ground state, since its orbital moment, which is left out here, cancels its spin. r²SCAN also puts its one empty majority-spin 4f level at or just above the Fermi level, which closes any real gap or makes it far too narrow.", "The magnetic order is undecided, since the lowest states are too close to rank with confidence.", "The gap depends on the order: in r²SCAN and on the same k-points, another state, with opposed spins and no net moment, has a gap that is 0.09 eV wider."]}, "run_times": {"this_property": ["r²SCAN+U single point (12 atoms, 98 k-points, spin-polarised, light settings): 14 s on 4 vCPUs (AMD EPYC).", "r²SCAN+U single point with exchange couplings (12 atoms, 108 k-points, spin-polarised): 2.5 min on 16 vCPUs (AMD EPYC).", "UppASD, classical Heisenberg Monte Carlo temperature scan with the model's ground state (2 spins and 111 couplings per cell, supercells of some thousands of spins): 21 s on 16 vCPUs (Intel Xeon).", "Together these used 47 vCPU-minutes."]}}